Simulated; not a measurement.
{"series": "Co(CH3CH(CH2)NC(CH3)NCH(CH3)CH3)(iPr-amd)* (iPr-amd is N,N'-diisopropylacetamidinate, C8H17N2), on the clean faces of conductors", "what_changes": "the face", "about": "These values are gathered from the members' own records, and the series may have further members that aren't given here. A pair of members is compared in the methods that have both. The methods disagree on it if two put it in opposite orders, each by more than any stated margin, and it's otherwise too close to tell if one is within that margin. Signs are counted likewise. A percentage is null where the mean size is within the margin. Agreement between methods doesn't show that they're right.", "quantities": [{"quantity": "the energy of Co(solid) + 16 CH4(g) + 4 NH3(g) → Co(CH3CH(CH2)NC(CH3)NCH(CH3)CH3)(iPr-amd)* + 21.5 H2(g), in eV", "methods_and_checks": ["Plane-wave PAW DFT. rev-vdW-DF2 made the structures and vibrations, from starts that learned potentials proposed, and r²SCAN+rVV10, optB88-vdW and RPBE are single points on those structures. optB88-vdW is close kin to rev-vdW-DF2, so their agreement shows little, and RPBE has no dispersion, so it binds large fragments too weakly. A star marks what is adsorbed. Each fragment is alone in its cell on a clean face, where a film that grows is crowded and rough. Energies are electronic, with no zero-point energy unless they say so. Against 9 binding energies of H, O and small molecules on Ru, Rh and Ir, derived from measurements, the mean absolute error was 0.33 eV (29% of the mean size) in rev-vdW-DF2, 0.49 (43%) in r²SCAN+rVV10, 0.33 (29%) in optB88-vdW and 0.29 (25%) in RPBE. In rev-vdW-DF2, all of them were too strong. RPBE's error is mostly that of NH₃ and two alkanes, which it binds too weakly or not at all. In rev-vdW-DF2, 7 differences between them of over 0.2 eV (0.61 on average) were 25% off, and 100% had the right sign. So rev-vdW-DF2 missed our pass mark (0.2 eV and 25%, with differences under 50% off and 85% right in sign). Trends between faces are barely tested. No measured case had a halogen, a precursor or a large ligand, or was on Mo or a compound. In all 26 whole reactions that were checked against tabulated enthalpies (of metal halides, carbonyls and RuO₄), all four methods put the way from the gaseous precursor to the film too far uphill, by a mean 1.6 to 1.9 eV a molecule (47% to 57% of the mean size). Their spread doesn't show this error, and how it's shared among the steps is unknown."], "members": [{"member": "Co(0001)", "note": "It changes the cell's moment by +0.5 μB in rev-vdW-DF2, but by +2.9 in r²SCAN+rVV10, so their magnetic states may differ.", "rev-vdW-DF2": 11.85, "r²SCAN+rVV10": 13.18, "optB88-vdW": 11.4, "RPBE": 19.75}, {"member": "CoSi(100)", "note": "It has a moment, but r²SCAN+rVV10 would make the whole slab a magnet. So that method ran without spin, and its energy includes rev-vdW-DF2's change with spin, of -0.00 eV.", "rev-vdW-DF2": 10.97, "r²SCAN+rVV10": 12.58, "optB88-vdW": 10.55, "RPBE": 18.35}], "agreement": {"margin": 0.05, "all methods but RPBE": {"on_each_member's_sign": {"agree": 2, "disagree": 0}, "on_each_pair's_order": {"agree": 1, "disagree": 0}}, "all methods": {"on_each_member's_sign": {"agree": 2, "disagree": 0}, "on_each_pair's_order": {"agree": 1, "disagree": 0}}, "r²SCAN+rVV10 against rev-vdW-DF2": {"on_each_member's_sign": {"agree": 2, "disagree": 0}, "on_each_pair's_order": {"agree": 1, "disagree": 0}, "mean_difference": 1.47, "mean_absolute_difference_as_percent_of_the_mean_size": 12.9, "mean_absolute_difference_in_changes_between_members_as_percent_of_their_mean_size": 31.8}, "optB88-vdW against rev-vdW-DF2": {"on_each_member's_sign": {"agree": 2, "disagree": 0}, "on_each_pair's_order": {"agree": 1, "disagree": 0}, "mean_difference": -0.435, "mean_absolute_difference_as_percent_of_the_mean_size": 3.8, "mean_absolute_difference_in_changes_between_members_as_percent_of_their_mean_size": 3.4}, "RPBE against rev-vdW-DF2": {"on_each_member's_sign": {"agree": 2, "disagree": 0}, "on_each_pair's_order": {"agree": 1, "disagree": 0}, "mean_difference": 7.64, "mean_absolute_difference_as_percent_of_the_mean_size": 67.0, "mean_absolute_difference_in_changes_between_members_as_percent_of_their_mean_size": 59.1}}}]}